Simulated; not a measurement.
{"material": "amorphous Si₇₈Al₁₄B₈ oxynitride with 14% N", "nominal_atomic_percent": {"Al": 5.06, "B": 2.89, "N": 8.94, "O": 54.91, "Si": 28.2}, "how_its_cells_were_made": "The learned potential PET-MAD-S 1.6 cooled 6 melts of about 101 atoms (starting temperature 4100 to 4500 K) at 110 to 120 K/ps, with its pressure corrected to DFT's, to 45% of their starting temperature, and then to 300 K in a few ps. VASP, in r²SCAN+rVV10 without spin, then relaxed each glass's atoms and volume at 0 K. Springs kept the hot anions from pairing. So fast a quench leaves more disorder than a real glass has, and the composition may really crystallise or unmix.", "cell": "Number 5 of 6. One cell's values scatter about the glass's.", "atoms_in_the_cell": {"Al": 6, "B": 3, "N": 9, "O": 56, "Si": 28}, "structure": {"method": "A learned potential's quench, last relaxed in r²SCAN+rVV10 by our DFT code.", "cubic_cell_side_angstrom": 11.23, "positions_angstrom": {"Al": [[2.04, 6.55, 3.06], [9.01, 8.71, 6.11], [11.13, 7.82, 2.18], [9.71, 9.75, 1.14], [3.15, 10.0, 7.28], [5.86, 11.07, 9.26]], "B": [[8.54, 2.19, 5.81], [7.9, 9.09, 9.01], [8.13, 5.39, 10.61]], "N": [[5.62, 8.48, 5.59], [3.68, 6.47, 6.44], [6.78, 1.43, 2.0], [3.68, 3.07, 5.56], [0.14, 7.25, 9.13], [4.83, 4.66, 8.13], [2.95, 0.13, 6.06], [10.26, 8.08, 0.6], [7.85, 1.67, 4.63]], "O": [[7.62, 8.82, 7.57], [1.93, 8.28, 10.8], [9.5, 0.84, 9.3], [6.05, 3.34, 3.2], [1.67, 8.28, 2.12], [3.04, 8.95, 5.85], [9.08, 8.69, 9.47], [10.85, 3.99, 1.01], [10.92, 0.58, 3.83], [8.79, 3.31, 2.65], [3.21, 3.43, 2.91], [8.73, 1.33, 6.84], [4.61, 0.22, 10.36], [8.31, 4.67, 0.52], [5.96, 8.16, 2.96], [8.08, 10.18, 1.5], [9.14, 2.14, 0.31], [9.95, 10.0, 5.48], [2.39, 4.36, 7.34], [8.84, 3.53, 5.95], [3.66, 7.34, 3.87], [8.11, 8.27, 4.67], [10.23, 5.05, 7.68], [6.88, 1.11, 8.71], [2.34, 0.55, 3.58], [2.92, 5.72, 1.81], [3.85, 9.82, 3.58], [5.44, 10.41, 1.38], [2.91, 6.72, 9.0], [0.32, 2.04, 10.58], [4.2, 1.98, 7.62], [1.17, 2.74, 4.37], [4.19, 1.42, 1.53], [5.01, 10.06, 7.82], [7.03, 10.64, 6.18], [9.09, 6.21, 10.11], [2.82, 10.46, 0.82], [4.81, 3.79, 1.0], [2.21, 3.62, 0.4], [5.61, 6.95, 8.39], [7.54, 5.29, 7.4], [6.74, 10.48, 3.72], [10.42, 9.39, 2.84], [8.56, 3.21, 8.57], [4.0, 8.21, 1.29], [2.19, 5.15, 4.68], [5.29, 1.0, 5.16], [9.8, 7.45, 6.87], [1.17, 9.73, 4.51], [0.87, 1.88, 1.87], [0.33, 6.52, 3.21], [0.95, 6.48, 6.66], [6.96, 9.77, 9.65], [2.15, 9.19, 8.4], [10.46, 11.04, 0.3], [6.92, 5.24, 9.97]], "Si": [[4.04, 7.77, 5.46], [9.29, 3.55, 1.11], [6.36, 5.44, 8.49], [4.38, 8.5, 2.81], [4.14, 6.27, 8.08], [2.63, 10.48, 4.57], [2.55, 8.86, 0.89], [3.98, 1.44, 6.04], [4.22, 0.04, 0.67], [3.29, 4.22, 1.46], [6.82, 10.97, 1.98], [6.7, 8.76, 4.24], [10.86, 6.56, 7.62], [10.18, 1.15, 10.74], [7.49, 2.52, 3.17], [5.35, 2.52, 1.91], [1.75, 7.88, 9.26], [2.2, 5.6, 6.29], [8.84, 4.3, 7.39], [0.79, 2.9, 0.63], [6.21, 9.42, 6.89], [3.85, 3.55, 7.26], [1.01, 1.43, 3.4], [10.02, 7.56, 10.26], [10.89, 10.22, 4.21], [2.58, 3.55, 4.38], [6.75, 0.43, 4.97], [8.38, 1.59, 8.41]]}}, "density": {"method": "The volume that VASP's r²SCAN+rVV10 gave after the learned potential's quench.", "known_error": "It was 4% from the measured density (root mean square) in 45 oxide glasses and dense films.", "g_per_cm3": 2.35}, "thermal_conductivity": {"method": "Calculated by the harmonic theory of Allen and Feldman, in r²SCAN+rVV10 without spin, by our plane-wave PAW DFT code. That relaxed the cell's atoms again at its volume, to 0.003 eV/Å, and found its force constants by perturbation theory, at 500 eV and Γ. They were interpolated to 4×4×4 wavevectors, with the long-ranged forces of the Born charges. A mode's diffusivity sums its couplings to the others by the heat flux, and we gave that sum's delta function a Gaussian's standard deviation of 1.6 meV, which is four spacings of the lower half of the modes. The modes have Bose–Einstein statistics, and the structure is frozen at every temperature. Anharmonicity, the long free paths of sound waves, any electrons' heat and a film's interfaces are left out.", "known_error": "It usually reads low, and it failed its check on films. For about 55 bulk oxide glasses at room temperature, it gave a median 0.8 of the measured value, and 0.65 to 1.1 for eight in ten. About a quarter of those were measured as diffusivities, which we multiplied by our own heat capacities. For 19 oxide and nitride films the median was 0.8 too, but that range was 0.5 to 1.6, and it predicted the changes between one laboratory's films no better than assuming none. In–Zn and In–Ga–Zn oxides read 0.45 to 0.75, and no oxide of Hf or Zr could be checked. Other temperatures are nearly unchecked, and the cold values can be much lower still, as Si₃N₄'s was at 100 K.", "at_300_k_w_per_m_k": 0.81, "along_x_y_and_z_at_300_k_w_per_m_k": [0.89, 0.761, 0.78], "by_temperature_w_per_m_k": {"100 K": 0.372, "150 K": 0.537, "200 K": 0.656, "250 K": 0.743, "300 K": 0.81, "400 K": 0.902, "500 K": 0.96, "600 K": 0.998}}, "dielectric_response": {"method": "Perturbation theory in r²SCAN+rVV10 by our DFT code, on a shifted 2×2×2 mesh, with the ions' part from the harmonic modes at Γ. One soft mode can dominate that part in a cell.", "known_error": "These weren't themselves checked against measurements. In 356 oxide cells both constants were a median 2% above those of a method in VASP, whose static constant erred by about 25% against measured oxides. That one was 1.6 to 1.8 times too high for five of nine films with much La or Zr, and only 0.4 to 0.6 of the four highest measured constants, those of Nb₂O₅, SrTa₂O₆, LaLuO₃ and a bismuth borate.", "electronic_dielectric_constant": 2.38, "static_dielectric_constant": 4.64, "mean_born_charges_e": {"Al": 2.67, "B": 2.29, "N": -1.96, "O": -1.65, "Si": 3.11}}, "run_times": ["r²SCAN+rVV10 relaxation, perturbation theory with a field and Allen–Feldman sums in our DFT code (102 atoms): 405 s on 16 vCPUs (AMD EPYC)."]}